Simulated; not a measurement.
{"formula": "Cs3Sc2ZrTe6", "space_group": "C2/m", "property": "band gap", "method": {"name": "HSE06, without phonons or spin–orbit coupling", "program": "dft", "known_error": "In our tests HSE06 left no gap in two magnets that are measured to have one of about 1 eV or more."}, "notes": ["The calculation keeps the crystal's symmetry, so it could miss a gap that needs orbitals or charges to order, or atoms to pair."], "caution": "Some of these results are doubtful; see the notes after them.", "structure": {"cell": {"a": 7.398, "b": 12.815, "c": 9.188, "beta": 105.57}, "sites": [["Cs", "2a", 0, 0, 0], ["Cs", "4g", 0, 0.3331, 0], ["Sc", "4h", 0, 0.1666, 0.5], ["Zr", "2d", 0, 0.5, 0.5], ["Te", "4i", 0.2291, 0, 0.6848], ["Te", "8j", 0.2278, 0.3337, 0.6846]], "relaxed_in": "r²SCAN+rVV10", "starting_structure": "a calculated one from the Alexandria database"}, "values": {"band_gap_eV": 0.0}, "ground_state": {"method": "r²SCAN+rVV10", "program": "dft", "energy_above_hull_meV_per_atom": 30, "band_gap_eV": 0.0, "band_gap_with_spin_orbit_eV": 0.0, "magnetic_order": "ferromagnetic", "kind_of_order_is_decided_in_this_method": false}, "notes_on_the_results": {"notes": ["Neither spin has a gap at the Fermi level in HSE06.", "The moments change markedly in HSE06: one on Zr is 0.04 μB, against 0.17 μB in r²SCAN+rVV10.", "HSE06's run for the gap ends with other moments than the ground state's: the net moment per formula unit goes from 0.38 to 0.07 μB.", "The remaining notes are on the crystal's structure and ground state.", "The magnetic order is undecided, since the lowest states are too close to rank with confidence. DFT often gives a metal weak moments that the real one lacks, so this one's may not be real.", "The ground state's Fermi level lies about 0.4 eV above a gap of about 0.8 eV, with 1 electron between them for every 12 atoms."]}, "run_times": {"this_property": ["HSE06 single point with band energies (12 atoms, 45 k-points, bands at 10 k-points, spin-polarised): 90 s on 32 vCPUs (Intel Xeon)."]}}